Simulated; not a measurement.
{"formula": "Hf3Pd4P3", "space_group": "Pnma", "property": "relaxed structure and formation energy", "method": {"name": "r²SCAN", "program": "dft", "known_error": "On compounds other than oxides and halides in our tests, it missed measured formation enthalpies by 0.06 eV per atom and volumes by 1.6% on average. Its competing phases and elements may have used any of our builds. Put on one zero, their energies agreed within 0.13 meV per atom in nine of ten, but about one magnetic run in fifty ended in another state."}, "notes": ["A learned potential took the relaxation's first steps, and DFT finished it. No distortion of lower symmetry was looked for, except any that an order of spins or orbitals brings, so the crystal may be unstable against one.", "The values with spin–orbit coupling rest on a further run, with no atom moved. All the others leave it out.", "The hull is built from a list of measured and predicted phases of these elements, in the same method. Most of those were relaxed by a learned potential and then loosely by DFT, which in a few left the potential's cell as it was.", "In our tests the cohesive energies of 22 transition metals missed by 0.4 eV per atom on average, and a compound carries its elements' errors in proportion.", "The states at the Fermi level are averaged over about 0.1 eV.", "A label such as Hf1 counts that element's sites, in the structure's order.", "The formation energy is relative to hcp Hf, fcc Pd (ferromagnetic in r²SCAN, unlike the real metal; the moments lower that metal by about 10 meV per Pd atom) and black P (measured enthalpies usually start from red P or else from white P, which lies higher).", "Our list of phases has no other structure of this formula, so none was compared."], "values": {"formation_energy_eV_per_atom": -1.024, "energy_above_hull_meV_per_atom": 26, "cohesive_energy_eV_per_atom": 5.59, "band_gap_eV": 0.0, "states_at_fermi_level_per_eV_per_atom": 0.43, "unenhanced_sommerfeld_coefficient_mJ_per_K2_per_mol_of_atoms": 1.02, "density_g_per_cm3": 11.28, "volume_Å3_per_atom": 15.52, "magnetic_order": "none", "formation_energy_with_spin_orbit_eV_per_atom": -1.019, "band_gap_with_spin_orbit_eV": 0.0, "states_at_fermi_level_with_spin_orbit_per_eV_per_atom": 0.44, "dimensions_of_bonding": 3, "is_polar": false, "nearest_neighbours_Å": {"Pd–P": 2.41, "Hf–P": 2.66}, "neighbours": {"Hf1": "5 P (2 at 2.66, 2 at 2.77 and 1 at 2.78 Å), 6 Pd at 2.90 to 3.05 Å and 4 Hf (2 at 3.41 and 2 at 3.44 Å)", "Hf2": "4 P (2 at 2.68 and 2 at 2.80 Å), 9 Pd at 2.88 to 3.20 Å and 2 Hf at 3.44 and 3.45 Å", "Hf3": "5 P (3 at 2.69 and 2 at 2.71 Å), 6 Pd at 2.98 to 3.12 Å and 4 Hf (2 at 3.27, 1 at 3.44 and 1 at 3.45 Å)", "Pd1": "4 P (3 at 2.46 and 1 at 2.62 Å), 2 Pd at 2.84 Å and 6 Hf at 2.90 to 3.06 Å [PdP₄ tetrahedron, angles 93 to 121°]", "Pd2": "3 P (1 at 2.41 and 2 at 2.43 Å), 3 Pd (2 at 2.81 and 1 at 2.94 Å) and 6 Hf at 2.95 to 3.12 Å", "Pd3": "3 P (1 at 2.49 and 2 at 2.52 Å), 5 Pd (2 at 2.82, 2 at 2.84 and 1 at 2.94 Å) and 4 Hf (2 at 2.88, 1 at 2.98 and 1 at 3.04 Å)", "Pd4": "3 P (1 at 2.45, 1 at 2.53 and 1 at 2.55 Å), 4 Pd (2 at 2.81 and 2 at 2.82 Å) and 5 Hf (2 at 2.91, 2 at 3.03 and 1 at 3.20 Å)", "P1": "5 Pd at 2.41 to 2.62 Å and 4 Hf (2 at 2.68 and 2 at 2.69 Å)", "P2 and P3": "4 Pd at 2.43 to 2.53 Å and 5 Hf at 2.66 to 2.80 Å"}, "lowest_mixture_of_other_formulas": [{"formula": "HfPd5P", "space_group": "P4/mmm", "share_of_atoms": 0.56, "formation_energy_eV_per_atom": -0.747, "structure_is_from": "Alexandria"}, {"formula": "HfP", "space_group": "P6_3/mmc", "share_of_atoms": 0.44, "formation_energy_eV_per_atom": -1.437, "structure_is_from": "the Materials Project"}], "energy_above_that_mixture_meV_per_atom": 26}, "measured": ["Measured at 295 K: a = 16.340 Å, b = 3.787 Å and c = 9.954 Å (Wang et al., Inorganic Chemistry, 2000; COD 4321480). The relaxed volume is 0.8% larger. In the measured cell, the relaxed fractional coordinates put every atom within 0.03 Å of its measured place.", "Measured: volume 15.40 Å³/atom (295 K, diffraction)."], "structure": {"cell": {"a": 16.397, "b": 3.785, "c": 10.002}, "sites": [["Hf", "4c", 0.0479, 0.25, 0.1179], ["Hf", "4c", 0.2395, 0.25, 0.9779], ["Hf", "4c", 0.4389, 0.25, 0.0878], ["Pd", "4c", 0.0805, 0.25, 0.8181], ["Pd", "4c", 0.1285, 0.25, 0.3821], ["Pd", "4c", 0.2939, 0.25, 0.2682], ["Pd", "4c", 0.3244, 0.25, 0.6896], ["P", "4c", 0.1769, 0.25, 0.6094], ["P", "4c", 0.3861, 0.25, 0.4663], ["P", "4c", 0.4567, 0.25, 0.8205]], "relaxed_in": "r²SCAN", "before_relaxation": {"source": "a measured one from the Crystallography Open Database", "space_group": "Pnma", "cell": {"a": 16.34, "b": 3.787, "c": 9.954}, "sites": [["Hf", "4c", 0.0478, 0.25, 0.119], ["Hf", "4c", 0.2398, 0.25, 0.9771], ["Hf", "4c", 0.4395, 0.25, 0.088], ["Pd", "4c", 0.0806, 0.25, 0.8175], ["Pd", "4c", 0.1297, 0.25, 0.3824], ["Pd", "4c", 0.2942, 0.25, 0.269], ["Pd", "4c", 0.3235, 0.25, 0.6896], ["P", "4c", 0.1767, 0.25, 0.6117], ["P", "4c", 0.3866, 0.25, 0.4658], ["P", "4c", 0.4572, 0.25, 0.8199]]}}, "notes_on_the_results": {"notes": ["Through its 5 P, Hf1 shares edges with 6 Hf and 6 Pd, and corners with 8 Hf (Hf–P–Hf 136 to 139°) and 8 Pd. Through its 4 P, Hf2 shares edges with 4 Hf and 4 Pd, and corners with 6 Hf (Hf–P–Hf 136 to 145°) and 10 Pd. Through its 5 P, Hf3 shares edges with 6 Hf and 6 Pd, and corners with 6 Hf (Hf–P–Hf 136 to 145°) and 10 Pd. Through its 4 P, Pd1 shares edges with 6 Hf and 2 Pd, and corners with 7 Hf and 9 Pd (Pd–P–Pd 100 to 130°). Through their 3 P, Pd2 and Pd4 each share edges with 4 Hf, and corners with 6 Hf and 10 Pd (Pd–P–Pd 68 to 131°). Through its 3 P, Pd3 shares edges with 2 Hf and 2 Pd, and corners with 9 Hf and 7 Pd (Pd–P–Pd 68 to 131°).", "The relaxed crystal is itself among the listed phases, one from the Materials Project, and the Materials Project or the COD lists a sample in its space group.", "No lower state came from starting with parallel or opposed spins."]}, "run_times": {"relaxation_and_ground_state": ["The learned potential PET-MAD, first guess at the structure, which DFT may not use (40 atoms): 15 s on 4 vCPUs (AMD EPYC).", "r²SCAN single point, 13 runs: from 20 s (40 atoms, 16 k-points, spin-polarised) to 2.3 min (80 atoms, 45 k-points, spin-polarised, light settings) on 16 vCPUs (AMD EPYC), summing to 10 min.", "r²SCAN relaxation (40 atoms, 72 k-points, 6 steps): 57 s on 16 vCPUs (AMD EPYC).", "r²SCAN single point with band energies (40 atoms, 84 k-points, bands at 102 k-points): 88 s on 16 vCPUs (AMD EPYC).", "r²SCAN single point with density of states (40 atoms, 32 k-points, 256-point k-mesh for the density of states): 50 s on 16 vCPUs (AMD EPYC).", "r²SCAN+SOC single point with density of states (40 atoms, 32 k-points, 256-point k-mesh for the density of states): 3.4 min on 16 vCPUs (AMD EPYC).", "Together these used 4.5 vCPU-hours."]}}